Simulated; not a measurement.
{"formula": "NaPuCl5", "space_group": "C2/c", "property": "refractive index and optical absorption", "method": {"name": "r²SCAN+rVV10 by independent particles, moved to HSE06's gap, without excitons, local fields, phonons or spin–orbit coupling", "program": "dft", "known_error": "We have no test on magnets, and in our tests on 54 other crystals with direct gaps over 1.2 eV, it missed the refractive index measured below the gap by 3% on average."}, "notes": ["Spin–orbit coupling, which is left out, splits a partly filled f shell, and may change the gap and this spectrum markedly.", "The onsets share the error of HSE06's gap. We have no test on such magnets, and in our tests on four magnetic dioxides of actinides HSE06 missed the measured gap by 0.3 eV on average.", "Coordinates of k are in the reciprocal axes of the conventional cell.", "The remaining notes are on the crystal's structure and ground state.", "A partly filled 5f shell has several states in r²SCAN, and a calculation can end in one that is up to 0.1 eV per atom above the lowest, with another gap and another ranking of the magnetic orders.", "r²SCAN puts the filled 5f levels of plutonium too high and the empty ones too low, so the real gap may be much wider than r²SCAN's, as it was by 1.5 to 2 eV in our tests of three dioxides.", "r²SCAN+rVV10 can choose the wrong magnetic order, or give one to a crystal that really has none."], "caution": "Some of these results are doubtful; see the notes after them.", "structure": {"cell": {"a": 8.577, "b": 11.069, "c": 8.037, "beta": 94.57}, "sites": [["Na", "4a", 0, 0, 0], ["Pu", "4e", 0, 0.416, 0.25], ["Cl", "4e", 0, 0.1801, 0.25], ["Cl", "8f", 0.0617, 0.3737, 0.5736], ["Cl", "8f", 0.2007, 0.1011, 0.7776]], "relaxed_in": "r²SCAN+rVV10", "starting_structure": "a calculated one from the Alexandria database"}, "values": {"refractive_index_at_long_wavelengths": 1.87, "electronic_permittivity": 3.51, "refractive_index_at_589_nm": 1.97, "refractive_index_at_589_nm_by_polarisation": {"at 35° from a": 1.94, "along b": 1.94, "at 31° from c": 2.04}, "birefringence_at_long_wavelengths": 0.066, "birefringence_at_589_nm": 0.099, "abbe_number": null, "onset_of_direct_absorption_at_1_per_μm_eV": 2.73, "onset_above_band_gap_eV": 0.36, "onset_of_direct_absorption_at_10_per_μm_eV": 3.1, "direct_absorption_at_589_nm_per_μm": 0, "efficiency_of_an_ideal_solar_cell_0.5_μm_thick_by_direct_absorption_percent": 9.9}, "ground_state": {"method": "r²SCAN+rVV10", "program": "dft", "energy_above_hull_meV_per_atom": 22, "magnetic_order": "ferromagnetic", "kind_of_order_is_decided_in_this_method": false}, "notes_on_the_results": {"notes": ["Every transition is moved up by 1.39 eV, which makes the least direct gap 2.38 eV, as in HSE06. That is also its band gap, to within 0.02 eV.", "The transition across r²SCAN+rVV10's least direct gap, at the zone-boundary point k = (0, 1, 0), is weak: its Kane energy 2|p|²/m is 0.02 eV, as a mean over polarisations. No transition at that point up to 3.0 eV higher has a mean Kane energy of 1 eV.", "Direct absorption that is under 1 per μm, but can still matter in a thick piece, begins at the least direct gap of 2.38 eV.", "Some polarisation reaches 1 per μm at 2.39 eV, and at 2.76 eV all of them do, a spread of 0.38 eV. The first polarisation lies along c and the last at 44° from c, 44° apart. In between, the strongest absorption falls back to 0.50 per μm, at 2.64 eV.", "Up to 9 eV, the mean ε₂, smoothed by 0.1 eV, has peaks of 1.5 at 3.6 eV, 1.9 at 5.3 eV and 2.3 at 7.1 eV.", "The mean index rises by 0.1011 from 656 to 486 nm, for an Abbe number of 9.6, which doesn't count, since the crystal absorbs at or near those wavelengths.", "Sunlight (AM1.5G) offers 7.9 mA/cm² above the band gap of 2.37 eV, of which a film 500 nm thick on a mirror, with no reflection at its front, absorbs 5.2. With only the radiative loss of a perfect absorber with that gap, a film's efficiency would be 9.9%. That is as uncertain as the absorption near the edge.", "The shift exceeds the gap that it corrects, so the strength of the absorption near the edge is uncertain. Where that absorption is strong, the index is uncertain too, even at long wavelengths. In a magnet one shift for all transitions is crude, and those within an ion's own shell, which colour many such crystals, are missing. With Pu, spin–orbit coupling could lower the edge by anything from almost nothing to about 1.2 eV, and no value from this spectrum is corrected for that. If p, d or f levels of Pu form a band edge, spin–orbit coupling mixes them, which can brighten a weak or forbidden transition, though not one that parity forbids, and can shrink the spread between polarisations. r²SCAN+rVV10 misplaces the f levels of Pu, so the transitions from or to them are unreliable.", "The remaining notes are on the crystal's structure and ground state.", "The ground state's moments on plutonium are the spins alone, without the orbital moments that spin–orbit coupling brings. The real moments on plutonium, and their order, may be quite different, or they may vanish.", "The magnetic order is undecided, since the lowest states are too close to rank with confidence.", "The gap depends on the order: in r²SCAN+rVV10 and on the same k-points, another state, with opposed spins and no net moment, has a gap that is 0.06 eV wider."]}, "run_times": {"this_property": ["HSE06 single point with band energies, 2 runs (14 atoms, 3×3×3 k-mesh, bands at 5 k-points, spin-polarised): 8.5 to 8.8 min each on 16 vCPUs (Intel Xeon).", "PBEsol+U single point, 2 runs (14 atoms, 8 k-points, spin-polarised): 35 s to 2.9 min each on 4 vCPUs (Intel Xeon).", "PBEsol+U search for the lowest filling of the orbitals (14 atoms, 8 k-points, spin-polarised, light settings): 3.1 min on 4 vCPUs (Intel Xeon).", "r²SCAN+rVV10 single point with independent-particle optics, 2 runs (14 atoms, 128 k-points, spin-polarised): 76 s (1 k-point for the optics, 46 empty bands) and 17 min (93 empty bands, k·p interpolation between the k-points) on 16 vCPUs (Intel Xeon).", "Together these used 9.8 vCPU-hours."]}}